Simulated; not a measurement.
{"material": "ErAs on InGaP₂(110)", "family": "semiconductors under one contact", "design": {"semiconductor": "InGaP2", "face": "(110)", "contact": "ErAs"}, "name": "ErAs on InGaP₂(110)", "semiconductor": "InGaP2", "semiconductor_face": "(110)", "contact": "ErAs", "contact_structure": "rock salt", "contact_space_group": "Fm-3m", "spin": "none, so any magnetic order is left out", "terminating_element": null, "segregated_element": null, "method": "Periodic cells of alternating semiconductor and contact, each with two interfaces and its own orientation of the contact, which takes the strain. The learned potential PET-MAD chose each cell's endings and arrangement. Our DFT code then relaxed all but the semiconductor's middle in r²SCAN (PAW, 480 eV). A barrier joins r²SCAN's Fermi level to the bulk's HSE06 band edges through the electrostatic potential in that middle, with spin–orbit coupling in the valence edge. It and the interface energy are means of the cell's two interfaces. The interface energy is against the bulk semiconductor and the strained contact, whose strain energy is the learned potential's, at the chemical potentials given, which are in the middle of any range that is left free, and against the pure element for any added atoms. That with no reservoir has each cell at the potentials that favour it least, of those that the two crystals allow with the difference between the two mixed elements held as given. A relaxation has settled once its forces are under 0.12 eV/Å and the next step promises under 0.03 eV, or once they are under 0.35 eV/Å and two steps have gained under 0.03 eV.", "check_against_measurements": {"summary": "The calculated electron barriers were compared with 84 published values, for cleanly laid metals and a few silicides on 16 semiconductors, and their difference between two semiconductors under one contact was 0.42 eV off (root mean square), or 0.38 eV without two partly finished cases. Diamond, SiC, GaN and ZnO were then set aside, as their barriers had been 0.6 to 1.2 eV off in separate checks of changing the contact, and on the other eleven it was 0.30 eV off, against 0.58 eV for predicting none, with barriers that were 0.16 eV too low on average, and nearly 0.4 eV on ZnS, ZnTe and CdTe. The difference between two contacts on one III–V crystal was worse than predicting none, and so was that between two nitrides or other such compounds on Si or Ge. On Ge, counting a later comparison, six of the seven contacts that were calculated under 0.35 eV measure 0.49 to 0.60. The ordered alloys, InAs, GaSb, AlSb, AlP, BP, BAs, BeTe, CdSe, the polar faces of CdS, compound contacts on any of these but Si and Ge, hole barriers, interface energies and the effect of changing the face are unchecked.", "properties": {"electron barrier": {"bar": "missed, with an error in a change of 0.42 eV, against a bar of 0.40 and 1.50 for predicting no change, once two partly finished cases are counted", "least_change_taken_as_resolved": "0.45 eV"}}, "failed": {"a barrier's change between two contacts on one III–V crystal": "an error in a change of 0.22 eV, against a bar of 0.40 and 0.17 for predicting no change", "a barrier's change between two nitrides or other such compounds on Si or Ge": "an error in a change of 0.36 eV, against a bar of 0.40 and 0.26 for predicting no change"}}, "known_limit": "Where our DFT code holds a lanthanide's 4f shell in the core, it uses pslibrary's PAW files with an added f projector. That projector was set by agreement with VASP, so a repeat in VASP isn't wholly independent.", "notes": ["arsenic's chemical potential is against its layers as r²SCAN relaxed them, which lie much further apart than in grey arsenic", "the 4f electrons of Er are held in the core, as for a trivalent atom", "every interface is clean and at 0 K; the search lets the outer 3 to 4 Å of each crystal mix, which for a reactive metal can take up most or all of the contact, as that may be only 11 Å thick", "the search is short and can miss the lowest arrangement, and the barriers have no image lowering or band bending", "the k-mesh is shifted to leave out the zone's centre, so states at a band's very edge aren't sampled; a negative barrier means that the Fermi level lies in the band, and its size is rough", "VASP supplied the band edges' small steps from the k-mesh to the true extrema, and the spin–orbit shift", "the learned potential was given Y in place of Er", "the two mixed elements' chemical potentials differ as the energies of formation of InP and GaP do, or as nearly as the contact allows", "InGaP₂ is an ordered crystal, which stands for the alloy with equal parts"], "caution": "Some of these results are doubtful; see the notes after them.", "electron_barrier_eV": 0.84, "hole_barrier_eV": 0.89, "hse06_band_gap_eV": 1.73, "interface_energy_J_per_m2": -0.23, "interface_energy_with_no_reservoir_J_per_m2": 0.9, "values_are": "means over the cells", "cells_without_a_result": 0, "barrier_standard_error_eV": 0.14, "barrier_standard_error_is": "from the 0.14 eV by which such a contact's cells usually scatter", "chemical_potentials_against_the_elements_eV": {"In": -0.35, "Ga": -0.64, "P": -0.35, "Er": -1.8, "As": -1.8}, "cells": [{"contact_face": "(110)", "contact_strains_percent": [-0.5, -1.5], "area_angstrom2": 45.7, "formula": "As11Er14Ga11In13P27", "electron_barrier_eV": 0.84, "hole_barrier_eV": 0.89, "interface_energy_J_per_m2": -0.23, "k_mesh": [4, 4, 1], "largest_force_eV_per_angstrom": 0.047, "relaxation_settled": true, "thickest_mixed_layer_angstrom": 0.2, "contact_atoms": 25, "contact_atoms_over_3.6_angstrom_from_the_semiconductors": 16, "structure_from_the_learned_potential": {"lattice_angstrom": [[4.002, 5.714, 0.0], [-4.002, 5.714, 0.0], [1.982, -2.7, 38.993]], "species": ["As", "As", "Er", "Er", "P", "Er", "Er", "As", "P", "P", "Ga", "In", "In", "In", "P", "P", "Ga", "P", "Ga", "P", "P", "In", "P", "In", "Ga", "P", "Ga", "P", "P", "In", "P", "In", "Ga", "P", "Ga", "P", "P", "In", "P", "In", "Ga", "P", "Ga", "P", "P", "P", "In", "In", "Ga", "Ga", "P", "P", "In", "In", "P", "P", "Er", "Er", "P", "P", "Er", "Er", "As", "As", "Er", "Er", "As", "As", "Er", "Er", "As", "As", "Er", "Er", "As", "As"], "cartesian_positions_angstrom": [[2.007, 7.691, -14.362], [-1.992, 7.691, -14.362], [2.009, 4.842, -14.312], [-1.993, 4.842, -14.312], [0.008, 4.788, -12.411], [0.005, 2.022, -12.311], [0.005, 7.664, -12.317], [0.008, 10.484, -12.255], [-2.052, 7.194, -10.206], [2.064, 7.193, -10.206], [0.007, 11.419, -9.979], [0.004, 5.55, -9.981], [1.968, 8.516, -8.061], [-1.961, 8.516, -8.06], [0.004, 10.127, -8.005], [0.004, 4.278, -7.86], [4.002, 5.714, -6.003], [-2.001, 7.021, -6.003], [0.0, 5.714, -6.003], [2.001, 7.021, -6.003], [0.0, 10.119, -4.002], [2.001, 2.857, -4.002], [0.0, 4.406, -4.002], [-2.001, 2.857, -4.002], [4.002, 5.714, -2.001], [-2.001, 7.021, -2.001], [0.0, 5.714, -2.001], [2.001, 7.021, -2.001], [0.0, 10.119, 0.0], [2.001, 2.857, 0.0], [0.0, 4.406, 0.0], [-2.001, 2.857, 0.0], [4.002, 5.714, 2.001], [-2.001, 7.021, 2.001], [0.0, 5.714, 2.001], [2.001, 7.021, 2.001], [0.0, 10.119, 4.002], [2.001, 2.857, 4.002], [0.0, 4.406, 4.002], [-2.001, 2.857, 4.002], [4.002, 5.714, 6.003], [-2.001, 7.021, 6.003], [0.0, 5.714, 6.003], [2.001, 7.021, 6.003], [-0.004, 4.41, 8.004], [-0.004, 10.123, 8.004], [1.997, 8.577, 7.994], [-2.005, 8.577, 7.994], [-0.009, 5.674, 10.028], [-0.009, 11.388, 10.028], [-2.009, 6.984, 9.976], [1.993, 6.984, 9.976], [-2.013, 8.504, 11.939], [1.989, 8.504, 11.939], [-0.01, 10.202, 12.064], [-0.01, 4.488, 12.064], [1.991, 5.018, 14.233], [-2.011, 5.018, 14.233], [1.991, 7.8, 14.372], [-2.011, 7.8, 14.372], [-0.009, 7.854, 16.266], [-0.009, 2.14, 16.266], [-0.009, 4.989, 16.284], [-0.009, 10.702, 16.284], [-2.01, 4.992, 18.378], [1.992, 4.992, 18.379], [-2.01, 7.849, 18.39], [1.992, 7.849, 18.39], [-0.009, 7.848, 20.472], [-0.009, 2.134, 20.472], [-0.01, 10.706, 20.464], [-0.01, 4.992, 20.464], [-2.011, 4.992, 22.548], [1.991, 4.991, 22.546], [-2.011, 7.849, 22.562], [1.991, 7.849, 22.56]]}, "structure_relaxed_in_r2scan": {"lattice_angstrom": [[4.002, 5.714, 0.0], [-4.002, 5.714, 0.0], [1.984, -2.69, 38.81]], "species": ["As", "As", "Er", "Er", "P", "Er", "Er", "As", "P", "P", "Ga", "In", "In", "In", "P", "P", "Ga", "P", "Ga", "P", "P", "In", "P", "In", "Ga", "P", "Ga", "P", "P", "In", "P", "In", "Ga", "P", "Ga", "P", "P", "In", "P", "In", "Ga", "P", "Ga", "P", "P", "P", "In", "In", "Ga", "Ga", "P", "P", "In", "In", "P", "P", "Er", "Er", "P", "P", "Er", "Er", "As", "As", "Er", "Er", "As", "As", "Er", "Er", "As", "As", "Er", "Er", "As", "As"], "cartesian_positions_angstrom": [[2.005, 7.676, -14.318], [-1.994, 7.676, -14.318], [2.008, 4.828, -14.275], [-1.996, 4.828, -14.275], [0.006, 4.766, -12.391], [0.005, 2.022, -12.312], [0.005, 7.651, -12.321], [0.006, 10.461, -12.239], [-2.057, 7.189, -10.218], [2.066, 7.189, -10.218], [0.004, 11.417, -9.985], [0.004, 5.547, -9.988], [1.967, 8.515, -8.072], [-1.962, 8.514, -8.072], [0.002, 10.131, -7.999], [0.002, 4.281, -7.853], [4.002, 5.714, -6.003], [-2.001, 7.021, -6.003], [0.0, 5.714, -6.003], [2.001, 7.021, -6.003], [0.0, 10.119, -4.002], [2.001, 2.857, -4.002], [0.0, 4.406, -4.002], [-2.001, 2.857, -4.002], [4.002, 5.714, -2.001], [-2.001, 7.021, -2.001], [0.0, 5.714, -2.001], [2.001, 7.021, -2.001], [0.0, 10.119, 0.0], [2.001, 2.857, 0.0], [0.0, 4.406, 0.0], [-2.001, 2.857, 0.0], [4.002, 5.714, 2.001], [-2.001, 7.021, 2.001], [0.0, 5.714, 2.001], [2.001, 7.021, 2.001], [0.0, 10.119, 4.002], [2.001, 2.857, 4.002], [0.0, 4.406, 4.002], [-2.001, 2.857, 4.002], [4.002, 5.714, 6.003], [-2.001, 7.021, 6.003], [0.0, 5.714, 6.003], [2.001, 7.021, 6.003], [-0.004, 4.416, 8.013], [-0.004, 10.13, 8.013], [1.997, 8.574, 8.007], [-2.005, 8.574, 8.007], [-0.007, 5.678, 10.051], [-0.007, 11.392, 10.051], [-2.008, 6.994, 9.992], [1.994, 6.994, 9.992], [-2.01, 8.513, 11.972], [1.992, 8.513, 11.972], [-0.009, 10.215, 12.094], [-0.009, 4.501, 12.094], [1.99, 5.015, 14.275], [-2.012, 5.015, 14.275], [1.99, 7.781, 14.383], [-2.012, 7.781, 14.383], [-0.01, 7.847, 16.266], [-0.011, 2.134, 16.266], [-0.011, 4.981, 16.283], [-0.011, 10.695, 16.283], [-2.012, 4.984, 18.356], [1.99, 4.984, 18.357], [-2.012, 7.838, 18.356], [1.99, 7.838, 18.357], [-0.012, 7.841, 20.406], [-0.01, 2.128, 20.406], [-0.011, 10.697, 20.401], [-0.012, 4.983, 20.401], [-2.012, 4.985, 22.446], [1.99, 4.986, 22.444], [-2.013, 7.84, 22.468], [1.99, 7.841, 22.467]]}}], "notes_on_the_results": {"notes": ["in cell 1 the two interfaces together are rich in the semiconductor's anions, as the search could choose among a face's endings and add atoms; a real contact with fewer to draw on could have another barrier", "a negative interface energy may mean that the two crystals gain by reacting, or may come from where a free chemical potential was put in its range. The barrier is that of the arrangements found, and another search could give a different one", "the search could add or remove atoms at the chemical potentials given, as if from a reservoir, and the interface energy includes what that gained; had the two crystals been their only source, with pure elements left over or the alloy's proportions shifted, the same cells would give 0.90 J/m², or less if those elements reacted in turn"]}, "run_times": ["structure search with the learned potential PET-MAD, 3 runs (76 to 118 atoms): 327 to 610 s each on 16 vCPUs (AMD EPYC).", "r²SCAN relaxation in our DFT code (76 atoms): 42 s on 16 vCPUs (AMD EPYC).", "r²SCAN single point in our DFT code (76 atoms): 240 s on 16 vCPUs (AMD EPYC)."]}